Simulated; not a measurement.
{"formula": "WFe2P12", "space_group": "Pbcn", "property": "band gap", "method": {"name": "HSE06, without phonons or spin–orbit coupling, but for the values that name the coupling", "program": "dft", "known_error": "In our tests on eight compounds of Cr, Fe, Co or Ni without moments, HSE06's gap was always wider than the measured one, by 0.5 to 2.3 eV, about as much as it lay above plain r²SCAN's."}, "notes": ["If this gap lies between the filled and the empty d levels of Fe, HSE06 may overstate it, since in pyrite it sets such levels over 1 eV farther apart than GW does (Zhang and Jiang, 2021, Front. Chem. 9, 747972).", "The change that spin–orbit coupling makes to the gap is from HSE06 made self-consistent with it.", "Coordinates of k are in the reciprocal axes of the conventional cell."], "caution": "The crystal's structure or ground state is in some doubt; see the notes after the results.", "values": {"band_gap_eV": 0.38, "gap_type": "indirect", "valence_top_at": "Γ", "conduction_bottom_at": "zone-boundary point k = (0.5, 0.5, 0)", "least_direct_gap_eV": 0.87, "least_direct_gap_at": "zone-boundary point k = (0.5, 0.5, 0)", "band_gap_with_spin_orbit_eV": 0.37, "least_direct_gap_with_spin_orbit_eV": 0.84}, "structure": {"cell": {"a": 13.729, "b": 5.677, "c": 11.093}, "sites": [["W", "4c", 0, 0.0999, 0.25], ["Fe", "8d", 0.1505, 0.396, 0.5416], ["P", "8d", 0.0081, 0.246, 0.6016], ["P", "8d", 0.0872, 0.4375, 0.3556], ["P", "8d", 0.0916, 0.2353, 0.0611], ["P", "8d", 0.1685, 0.017, 0.8046], ["P", "8d", 0.1894, 0.3812, 0.7293], ["P", "8d", 0.2024, 0.0312, 0.5003]], "relaxed_in": "r²SCAN", "starting_structure": "a calculated one from the Materials Project"}, "ground_state": {"method": "r²SCAN", "program": "dft", "energy_above_hull_meV_per_atom": 0, "band_gap_eV": 0.0, "band_gap_with_spin_orbit_eV": 0.0, "magnetic_order": "none"}, "notes_on_the_results": {"notes": ["The remaining notes are on the crystal's structure and ground state.", "The ground state's bands, in r²SCAN, touch or overlap only slightly, and that functional can close a real gap."]}, "run_times": {"this_property": ["HSE06 single point with band energies, 9 runs (60 atoms): from 67 s (8 k-points, bands at 4 k-points) to 2.2 min (12 k-points, bands at 8 k-points) on 32 vCPUs (AMD EPYC), summing to 16 min.", "HSE06+SOC single point (60 atoms, 12 k-points): 9.7 min on 32 vCPUs (AMD EPYC).", "HSE06+SOC single point with band energies, 3 runs (60 atoms, 12 k-points): from 39 min (bands at 5 k-points) to 52 min (bands at 8 k-points) on 8 vCPUs (AMD EPYC), summing to 2.2 h.", "Together these used 31 vCPU-hours."]}}